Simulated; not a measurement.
{"series": "The structure and bands of amorphous oxides with In:M = 2:1", "what_changes": "the cation M, with the O that keeps every cation fully oxidised, and the cells' size and rate of cooling where the members' names differ in them. Size alone can do as much as a cation, since In-rich cells of 60 metal atoms quenched 2 to 3% denser than those of 72. Films of In, Ga and Zn alone, but for In₂O₃ in its smaller cells, were quenched by another version of the learned potential", "about": "These values are gathered from the members' own records, and the series may have further members that aren't given here. A pair of members is compared in the methods that have both. The methods disagree on it if two put it in opposite orders, each by more than any stated margin, and it's otherwise too close to tell if one is within that margin. Signs are counted likewise. A percentage is null where the mean size is within the margin. Agreement between methods doesn't show that they're right.", "quantities": [{"quantity": "gap, in eV", "methods_and_checks": [{"for": ["In:Zn = 2:1, in cells of 168 atoms, cooled at 30 K/ps", "In:Ga = 2:1, in cells of 180 atoms, cooled at 10 K/ps"], "about": "Plane-wave PAW calculations in the DFT code, on periodic amorphous cells of about 72 metal atoms, which a learned potential quenched and r²SCAN relaxed. The other methods are single points there, and the nuclei are at rest. DD-PBE0 has 1/ε∞ of exact exchange, and HISS is a double range-separated hybrid. DD-RSH-CAM has Thomas and Fermi's range here, counting the d shells, which isn't fitted to ε(q) as the published method's is. Each value is from six to eight cells, which the methods share, so they can agree on a difference that is only the cells' scatter. Cells that began to crystallise were dropped, and r²SCAN aged the rest by keeping the lower forms that passing defects set off. Real films are sputtered or grown, and not quenched. The gap is from the highest filled level to the lowest empty one. The former is a localised tail state, so it isn't a Tauc gap. Before any ageing, eight cells of InGaZnO₄ that were three times as large had mean gaps at Γ 11 ± 4% narrower in r²SCAN and 7 ± 2% in HSE06 than eight of this size (with standard errors). So the gap isn't converged in size, probably since a larger cell holds a deeper tail state. Against measured films, r²SCAN's densities of InGaZnO₄, In₂O₃ and Ga₂O₃ were 2.3% off and the peaks of six bond lengths 0.9% (root mean squares), within our bars of 5 and 2%. Ten measured gaps, of eight compositions from In:Ga:Zn 1:0:1 to Ga₂O₃, were compared with the nearest of ours. On average HSE06's were 21% too narrow, which misses our bar of 15%, r²SCAN's 56%, TASK's 25% and those of G₀W₀ on r²SCAN 6%, while HISS's were 8% too wide, DD-PBE0's 9% and DD-RSH-CAM's 34%. A measured gap is an extrapolated onset, which leaves out the tail states that set these. HSE06's changes with composition were off by 18% of the measured changes (0.14 eV), within our bar of 50%. With no bar set, for InGaZnO₄ and Ga₂O₃ the root of DD-PBE0's ε∞ was 3 to 5% under the refractive index at 620 to 980 nm, and that ε∞ with the ions' part was 1 and 10% over the static permittivity. The masses and edges weren't checked."}, {"for": ["In:Al = 2:1, in cells of 150 atoms, cooled at 30 K/ps"], "about": "Plane-wave PAW calculations in the DFT code, on periodic amorphous cells of 52 to 72 metal atoms, which a learned potential quenched and r²SCAN relaxed. The other methods are single points there, and the nuclei are at rest. DD-PBE0 has 1/ε∞ of exact exchange, and HISS is a double range-separated hybrid. DD-RSH-CAM has Thomas and Fermi's range here, counting any filled outer d shells, which isn't fitted to ε(q) as the published method's is. Each value is from six cells, which the methods share, so they can agree on a difference that is only the cells' scatter. Cells that began to crystallise, or that formed an O–O or metal–metal bond, were dropped, and r²SCAN aged the rest by keeping the lower forms that passing defects set off. Real films are sputtered or grown, and not quenched. The gap is from the highest filled level to the lowest empty one. The former is a localised tail state, so it isn't a Tauc gap. Before any ageing, eight cells of InGaZnO₄ that were three times as large had mean gaps at Γ 11 ± 4% narrower in r²SCAN and 7 ± 2% in HSE06 than eight of 168 atoms (with standard errors). So the gap isn't converged in size, probably since a larger cell holds a deeper tail state. Measured amorphous oxides with Sn, Si or Mg were compared with the nearest of our films, or with a mean of two. Films with W, Al, Hf or any other added cation weren't checked, nor were any masses, edges or permittivities. Four densities, of In–Si and In–Sn oxides, were 7.2% off in r²SCAN (root mean square), and their changes by 60% of the measured ones, which misses our bars of 5 and 50%. In–Si's three were 5 to 9% too high and In–Sn's 4% too low, but they were measured in different ways. With no bar set, ours were 16 and 21% denser than an ALD Sn–Zn oxide and SnO₂ from solution. The peaks of nine In–O, Sn–O and Zn–O bond lengths were 0.8% off (root mean square), within our bar of 2%. Against six measured gaps of oxides with Sn or Mg, HSE06's were 17 to 45% too narrow (31% on average), which misses our bar of 15%, r²SCAN's 63% and TASK's 36%, while DD-RSH-CAM's were on average 18% too wide. HISS's and DD-PBE0's were 12 and 15% off, either way (root mean squares). No method gave the changes from film to film better than guessing none, though the papers' ways of reading a gap differ by about as much as their films do. A measured gap is an extrapolated onset, which leaves out the tail states that set these."}], "members": [{"member": "In:Zn = 2:1, in cells of 168 atoms, cooled at 30 K/ps", "note": "r²SCAN's standard error over 8 cells is 0.03. The two DD hybrids take 1/ε∞ = 0.246. Its cells' Bragg strength, a measure of order that is about 1 in a crystal, and lower in a glass's larger cells, is 0.21.", "r²SCAN": 0.86, "TASK": 1.71, "HSE06": 1.9, "HISS": 2.78, "DD-PBE0": 2.55, "DD-RSH-CAM": 3.34, "G₀W₀ on r²SCAN": 2.17}, {"member": "In:Al = 2:1, in cells of 150 atoms, cooled at 30 K/ps", "note": "r²SCAN's standard error over 6 cells is 0.02. The two DD hybrids take 1/ε∞ = 0.284. Its cells' Bragg strength, a measure of order that is about 1 in a crystal, and lower in a glass's larger cells, is 0.18.", "r²SCAN": 1.67, "TASK": 2.66, "HSE06": 2.67, "HISS": 3.61, "DD-PBE0": 3.7, "DD-RSH-CAM": 4.4}, {"member": "In:Ga = 2:1, in cells of 180 atoms, cooled at 10 K/ps", "note": "r²SCAN's standard error over 8 cells is 0.03. The two DD hybrids take 1/ε∞ = 0.259. Its cells' Bragg strength, a measure of order that is about 1 in a crystal, and lower in a glass's larger cells, is 0.21.", "r²SCAN": 1.44, "TASK": 2.41, "HSE06": 2.44, "HISS": 3.4, "DD-PBE0": 3.22, "DD-RSH-CAM": 3.93, "G₀W₀ on r²SCAN": 2.74}], "agreement": {"margin": 0.1, "all methods": {"on_each_member's_sign": {"agree": 3, "disagree": 0}, "on_each_pair's_order": {"agree": 3, "disagree": 0}}, "TASK against r²SCAN": {"on_each_member's_sign": {"agree": 3, "disagree": 0}, "on_each_pair's_order": {"agree": 3, "disagree": 0}, "mean_difference": 0.937, "mean_absolute_difference_as_percent_of_the_mean_size": 70.8, "mean_absolute_difference_in_changes_between_members_as_percent_of_their_mean_size": 17.3}, "HSE06 against r²SCAN": {"on_each_member's_sign": {"agree": 3, "disagree": 0}, "on_each_pair's_order": {"agree": 3, "disagree": 0}, "mean_difference": 1.01, "mean_absolute_difference_as_percent_of_the_mean_size": 76.6, "mean_absolute_difference_in_changes_between_members_as_percent_of_their_mean_size": 4.9}, "HISS against r²SCAN": {"on_each_member's_sign": {"agree": 3, "disagree": 0}, "on_each_pair's_order": {"agree": 3, "disagree": 0}, "mean_difference": 1.94, "mean_absolute_difference_as_percent_of_the_mean_size": 146.6, "mean_absolute_difference_in_changes_between_members_as_percent_of_their_mean_size": 4.9}, "DD-PBE0 against r²SCAN": {"on_each_member's_sign": {"agree": 3, "disagree": 0}, "on_each_pair's_order": {"agree": 3, "disagree": 0}, "mean_difference": 1.83, "mean_absolute_difference_as_percent_of_the_mean_size": 138.5, "mean_absolute_difference_in_changes_between_members_as_percent_of_their_mean_size": 42.0}, "DD-RSH-CAM against r²SCAN": {"on_each_member's_sign": {"agree": 3, "disagree": 0}, "on_each_pair's_order": {"agree": 3, "disagree": 0}, "mean_difference": 2.57, "mean_absolute_difference_as_percent_of_the_mean_size": 194.0, "mean_absolute_difference_in_changes_between_members_as_percent_of_their_mean_size": 30.9}, "G₀W₀ on r²SCAN against r²SCAN": {"on_each_member's_sign": {"agree": 2, "disagree": 0}, "on_each_pair's_order": {"agree": 1, "disagree": 0}, "mean_difference": 1.31, "mean_absolute_difference_as_percent_of_the_mean_size": 113.5, "mean_absolute_difference_in_changes_between_members_as_percent_of_their_mean_size": 1.7}}}, {"quantity": "valence edge against a reference at the O atoms, in eV", "methods_and_checks": [{"for": ["In:Zn = 2:1, in cells of 168 atoms, cooled at 30 K/ps", "In:Ga = 2:1, in cells of 180 atoms, cooled at 10 K/ps"], "about": "Plane-wave PAW calculations in the DFT code, on periodic amorphous cells of about 72 metal atoms, which a learned potential quenched and r²SCAN relaxed. The other methods are single points there, and the nuclei are at rest. DD-PBE0 has 1/ε∞ of exact exchange, and HISS is a double range-separated hybrid. DD-RSH-CAM has Thomas and Fermi's range here, counting the d shells, which isn't fitted to ε(q) as the published method's is. Each value is from six to eight cells, which the methods share, so they can agree on a difference that is only the cells' scatter. Cells that began to crystallise were dropped, and r²SCAN aged the rest by keeping the lower forms that passing defects set off. Real films are sputtered or grown, and not quenched. An edge's zero is the electrostatic potential within 0.5 Å of the O nuclei, less the free atom's, as a mean. It depends on the PAW datasets, so only changes between films in one method mean anything. Those aren't band offsets, since the zero moves with O's neighbours, as a core level does. Before any ageing, eight cells of InGaZnO₄ that were three times as large had mean gaps at Γ 11 ± 4% narrower in r²SCAN and 7 ± 2% in HSE06 than eight of this size (with standard errors). So the gap isn't converged in size, probably since a larger cell holds a deeper tail state."}, {"for": ["In:Al = 2:1, in cells of 150 atoms, cooled at 30 K/ps"], "about": "Plane-wave PAW calculations in the DFT code, on periodic amorphous cells of 52 to 72 metal atoms, which a learned potential quenched and r²SCAN relaxed. The other methods are single points there, and the nuclei are at rest. DD-PBE0 has 1/ε∞ of exact exchange, and HISS is a double range-separated hybrid. DD-RSH-CAM has Thomas and Fermi's range here, counting any filled outer d shells, which isn't fitted to ε(q) as the published method's is. Each value is from six cells, which the methods share, so they can agree on a difference that is only the cells' scatter. Cells that began to crystallise, or that formed an O–O or metal–metal bond, were dropped, and r²SCAN aged the rest by keeping the lower forms that passing defects set off. Real films are sputtered or grown, and not quenched. An edge's zero is the electrostatic potential within 0.5 Å of the O nuclei, less the free atom's, as a mean. It depends on the PAW datasets, so only changes between films in one method mean anything. Those aren't band offsets, since the zero moves with O's neighbours, as a core level does. Before any ageing, eight cells of InGaZnO₄ that were three times as large had mean gaps at Γ 11 ± 4% narrower in r²SCAN and 7 ± 2% in HSE06 than eight of 168 atoms (with standard errors). So the gap isn't converged in size, probably since a larger cell holds a deeper tail state."}], "members": [{"member": "In:Zn = 2:1, in cells of 168 atoms, cooled at 30 K/ps", "note": "r²SCAN's standard error over 8 cells is 0.03. The two DD hybrids take 1/ε∞ = 0.246.", "r²SCAN": -10.19, "TASK": -10.69, "HSE06": -11.0, "HISS": -12.01, "DD-PBE0": -11.38, "DD-RSH-CAM": -12.2}, {"member": "In:Al = 2:1, in cells of 150 atoms, cooled at 30 K/ps", "note": "r²SCAN's standard error over 6 cells is 0.02. The two DD hybrids take 1/ε∞ = 0.284.", "r²SCAN": -10.56, "TASK": -11.13, "HSE06": -11.3, "HISS": -12.35, "DD-PBE0": -11.95, "DD-RSH-CAM": -12.69}, {"member": "In:Ga = 2:1, in cells of 180 atoms, cooled at 10 K/ps", "note": "r²SCAN's standard error over 8 cells is 0.02. The two DD hybrids take 1/ε∞ = 0.259.", "r²SCAN": -10.45, "TASK": -11.0, "HSE06": -11.18, "HISS": -12.22, "DD-PBE0": -11.66, "DD-RSH-CAM": -12.39}], "agreement": {"margin": 0.09, "all methods": {"on_each_member's_sign": {"agree": 3, "disagree": 0}, "on_each_pair's_order": {"agree": 3, "disagree": 0}}, "TASK against r²SCAN": {"on_each_member's_sign": {"agree": 3, "disagree": 0}, "on_each_pair's_order": {"agree": 3, "disagree": 0}, "mean_difference": -0.54, "mean_absolute_difference_as_percent_of_the_mean_size": 5.2, "mean_absolute_difference_in_changes_between_members_as_percent_of_their_mean_size": 18.9}, "HSE06 against r²SCAN": {"on_each_member's_sign": {"agree": 3, "disagree": 0}, "on_each_pair's_order": {"agree": 3, "disagree": 0}, "mean_difference": -0.76, "mean_absolute_difference_as_percent_of_the_mean_size": 7.3, "mean_absolute_difference_in_changes_between_members_as_percent_of_their_mean_size": 21.6}, "HISS against r²SCAN": {"on_each_member's_sign": {"agree": 3, "disagree": 0}, "on_each_pair's_order": {"agree": 3, "disagree": 0}, "mean_difference": -1.79, "mean_absolute_difference_as_percent_of_the_mean_size": 17.2, "mean_absolute_difference_in_changes_between_members_as_percent_of_their_mean_size": 13.5}, "DD-PBE0 against r²SCAN": {"on_each_member's_sign": {"agree": 3, "disagree": 0}, "on_each_pair's_order": {"agree": 3, "disagree": 0}, "mean_difference": -1.26, "mean_absolute_difference_as_percent_of_the_mean_size": 12.1, "mean_absolute_difference_in_changes_between_members_as_percent_of_their_mean_size": 54.1}, "DD-RSH-CAM against r²SCAN": {"on_each_member's_sign": {"agree": 3, "disagree": 0}, "on_each_pair's_order": {"agree": 3, "disagree": 0}, "mean_difference": -2.03, "mean_absolute_difference_as_percent_of_the_mean_size": 19.5, "mean_absolute_difference_in_changes_between_members_as_percent_of_their_mean_size": 51.4}}}, {"quantity": "conduction edge against a reference at the O atoms, in eV", "methods_and_checks": [{"for": ["In:Zn = 2:1, in cells of 168 atoms, cooled at 30 K/ps", "In:Ga = 2:1, in cells of 180 atoms, cooled at 10 K/ps"], "about": "Plane-wave PAW calculations in the DFT code, on periodic amorphous cells of about 72 metal atoms, which a learned potential quenched and r²SCAN relaxed. The other methods are single points there, and the nuclei are at rest. DD-PBE0 has 1/ε∞ of exact exchange, and HISS is a double range-separated hybrid. DD-RSH-CAM has Thomas and Fermi's range here, counting the d shells, which isn't fitted to ε(q) as the published method's is. Each value is from six to eight cells, which the methods share, so they can agree on a difference that is only the cells' scatter. Cells that began to crystallise were dropped, and r²SCAN aged the rest by keeping the lower forms that passing defects set off. Real films are sputtered or grown, and not quenched. An edge's zero is the electrostatic potential within 0.5 Å of the O nuclei, less the free atom's, as a mean. It depends on the PAW datasets, so only changes between films in one method mean anything. Those aren't band offsets, since the zero moves with O's neighbours, as a core level does."}, {"for": ["In:Al = 2:1, in cells of 150 atoms, cooled at 30 K/ps"], "about": "Plane-wave PAW calculations in the DFT code, on periodic amorphous cells of 52 to 72 metal atoms, which a learned potential quenched and r²SCAN relaxed. The other methods are single points there, and the nuclei are at rest. DD-PBE0 has 1/ε∞ of exact exchange, and HISS is a double range-separated hybrid. DD-RSH-CAM has Thomas and Fermi's range here, counting any filled outer d shells, which isn't fitted to ε(q) as the published method's is. Each value is from six cells, which the methods share, so they can agree on a difference that is only the cells' scatter. Cells that began to crystallise, or that formed an O–O or metal–metal bond, were dropped, and r²SCAN aged the rest by keeping the lower forms that passing defects set off. Real films are sputtered or grown, and not quenched. An edge's zero is the electrostatic potential within 0.5 Å of the O nuclei, less the free atom's, as a mean. It depends on the PAW datasets, so only changes between films in one method mean anything. Those aren't band offsets, since the zero moves with O's neighbours, as a core level does."}], "members": [{"member": "In:Zn = 2:1, in cells of 168 atoms, cooled at 30 K/ps", "note": "r²SCAN's standard error over 8 cells is 0.009. The two DD hybrids take 1/ε∞ = 0.246.", "r²SCAN": -9.34, "TASK": -8.98, "HSE06": -9.09, "HISS": -9.22, "DD-PBE0": -8.83, "DD-RSH-CAM": -8.87}, {"member": "In:Al = 2:1, in cells of 150 atoms, cooled at 30 K/ps", "note": "r²SCAN's standard error over 6 cells is 0.02. The two DD hybrids take 1/ε∞ = 0.284.", "r²SCAN": -8.89, "TASK": -8.47, "HSE06": -8.63, "HISS": -8.74, "DD-PBE0": -8.26, "DD-RSH-CAM": -8.3}, {"member": "In:Ga = 2:1, in cells of 180 atoms, cooled at 10 K/ps", "note": "r²SCAN's standard error over 8 cells is 0.007. The two DD hybrids take 1/ε∞ = 0.259.", "r²SCAN": -9.01, "TASK": -8.59, "HSE06": -8.74, "HISS": -8.83, "DD-PBE0": -8.44, "DD-RSH-CAM": -8.46}], "agreement": {"margin": 0.03, "all methods": {"on_each_member's_sign": {"agree": 3, "disagree": 0}, "on_each_pair's_order": {"agree": 3, "disagree": 0}}, "TASK against r²SCAN": {"on_each_member's_sign": {"agree": 3, "disagree": 0}, "on_each_pair's_order": {"agree": 3, "disagree": 0}, "mean_difference": 0.4, "mean_absolute_difference_as_percent_of_the_mean_size": 4.4, "mean_absolute_difference_in_changes_between_members_as_percent_of_their_mean_size": 13.3}, "HSE06 against r²SCAN": {"on_each_member's_sign": {"agree": 3, "disagree": 0}, "on_each_pair's_order": {"agree": 3, "disagree": 0}, "mean_difference": 0.26, "mean_absolute_difference_as_percent_of_the_mean_size": 2.9, "mean_absolute_difference_in_changes_between_members_as_percent_of_their_mean_size": 4.4}, "HISS against r²SCAN": {"on_each_member's_sign": {"agree": 3, "disagree": 0}, "on_each_pair's_order": {"agree": 3, "disagree": 0}, "mean_difference": 0.15, "mean_absolute_difference_as_percent_of_the_mean_size": 1.7, "mean_absolute_difference_in_changes_between_members_as_percent_of_their_mean_size": 13.3}, "DD-PBE0 against r²SCAN": {"on_each_member's_sign": {"agree": 3, "disagree": 0}, "on_each_pair's_order": {"agree": 3, "disagree": 0}, "mean_difference": 0.57, "mean_absolute_difference_as_percent_of_the_mean_size": 6.3, "mean_absolute_difference_in_changes_between_members_as_percent_of_their_mean_size": 26.7}, "DD-RSH-CAM against r²SCAN": {"on_each_member's_sign": {"agree": 3, "disagree": 0}, "on_each_pair's_order": {"agree": 3, "disagree": 0}, "mean_difference": 0.537, "mean_absolute_difference_as_percent_of_the_mean_size": 5.9, "mean_absolute_difference_in_changes_between_members_as_percent_of_their_mean_size": 26.7}}}, {"quantity": "electron's effective mass, in m₀", "methods_and_checks": [{"for": ["In:Zn = 2:1, in cells of 168 atoms, cooled at 30 K/ps", "In:Ga = 2:1, in cells of 180 atoms, cooled at 10 K/ps"], "about": "Plane-wave PAW calculations in the DFT code, on periodic amorphous cells of about 72 metal atoms, which a learned potential quenched and r²SCAN relaxed. The other methods are single points there, and the nuclei are at rest. Each value is from six to eight cells, which the methods share, so they can agree on a difference that is only the cells' scatter. Cells that began to crystallise were dropped, and r²SCAN aged the rest by keeping the lower forms that passing defects set off. Real films are sputtered or grown, and not quenched. The mass is the mean of three at the conduction band's minimum, with no carriers."}, {"for": ["In:Al = 2:1, in cells of 150 atoms, cooled at 30 K/ps"], "about": "Plane-wave PAW calculations in the DFT code, on periodic amorphous cells of 52 to 72 metal atoms, which a learned potential quenched and r²SCAN relaxed. The other methods are single points there, and the nuclei are at rest. Each value is from six cells, which the methods share, so they can agree on a difference that is only the cells' scatter. Cells that began to crystallise, or that formed an O–O or metal–metal bond, were dropped, and r²SCAN aged the rest by keeping the lower forms that passing defects set off. Real films are sputtered or grown, and not quenched. The mass is the mean of three at the conduction band's minimum, with no carriers."}], "members": [{"member": "In:Zn = 2:1, in cells of 168 atoms, cooled at 30 K/ps", "note": "r²SCAN's standard error over 8 cells is 0.001.", "r²SCAN": 0.191, "TASK": 0.246, "HSE06": 0.221}, {"member": "In:Al = 2:1, in cells of 150 atoms, cooled at 30 K/ps", "note": "r²SCAN's standard error over 6 cells is 0.003.", "r²SCAN": 0.27, "TASK": 0.327, "HSE06": 0.284}, {"member": "In:Ga = 2:1, in cells of 180 atoms, cooled at 10 K/ps", "note": "r²SCAN's standard error over 8 cells is 0.001.", "r²SCAN": 0.214, "TASK": 0.264, "HSE06": 0.234}], "agreement": {"margin": 0.004, "all methods": {"on_each_member's_sign": {"agree": 3, "disagree": 0}, "on_each_pair's_order": {"agree": 3, "disagree": 0}}, "TASK against r²SCAN": {"on_each_member's_sign": {"agree": 3, "disagree": 0}, "on_each_pair's_order": {"agree": 3, "disagree": 0}, "mean_difference": 0.054, "mean_absolute_difference_as_percent_of_the_mean_size": 24.0, "mean_absolute_difference_in_changes_between_members_as_percent_of_their_mean_size": 8.9}, "HSE06 against r²SCAN": {"on_each_member's_sign": {"agree": 3, "disagree": 0}, "on_each_pair's_order": {"agree": 3, "disagree": 0}, "mean_difference": 0.0213, "mean_absolute_difference_as_percent_of_the_mean_size": 9.5, "mean_absolute_difference_in_changes_between_members_as_percent_of_their_mean_size": 20.3}}}, {"quantity": "optical permittivity ε∞", "methods_and_checks": [{"for": ["In:Zn = 2:1, in cells of 168 atoms, cooled at 30 K/ps", "In:Ga = 2:1, in cells of 180 atoms, cooled at 10 K/ps"], "about": "Plane-wave PAW calculations in the DFT code, on periodic amorphous cells of about 72 metal atoms, which a learned potential quenched and r²SCAN relaxed. The other methods are single points there, and the nuclei are at rest. Each value is from six to eight cells, which the methods share, so they can agree on a difference that is only the cells' scatter. Cells that began to crystallise were dropped, and r²SCAN aged the rest by keeping the lower forms that passing defects set off. Real films are sputtered or grown, and not quenched. DD-PBE0's share of exact exchange is here 1.11 over r²SCAN's ε∞ of the cell."}, {"for": ["In:Al = 2:1, in cells of 150 atoms, cooled at 30 K/ps"], "about": "Plane-wave PAW calculations in the DFT code, on periodic amorphous cells of 52 to 72 metal atoms, which a learned potential quenched and r²SCAN relaxed. The other methods are single points there, and the nuclei are at rest. Each value is from six cells, which the methods share, so they can agree on a difference that is only the cells' scatter. Cells that began to crystallise, or that formed an O–O or metal–metal bond, were dropped, and r²SCAN aged the rest by keeping the lower forms that passing defects set off. Real films are sputtered or grown, and not quenched. DD-PBE0's share of exact exchange is here 1.11 over r²SCAN's ε∞ of the cell. Its field is here at one k-point, in place of a 2×2×2 mesh, which lowered its ε∞ by 1% in a cell of InGaZnO₄."}], "members": [{"member": "In:Zn = 2:1, in cells of 168 atoms, cooled at 30 K/ps", "note": "r²SCAN's standard error over 8 cells is 0.01.", "r²SCAN": 4.54, "DD-PBE0": 4.06}, {"member": "In:Al = 2:1, in cells of 150 atoms, cooled at 30 K/ps", "note": "r²SCAN's standard error over 6 cells is 0.02.", "r²SCAN": 3.87, "DD-PBE0": 3.52}, {"member": "In:Ga = 2:1, in cells of 180 atoms, cooled at 10 K/ps", "note": "r²SCAN's standard error over 8 cells is 0.02.", "r²SCAN": 4.22, "DD-PBE0": 3.86}], "agreement": {"margin": 0.05, "DD-PBE0 against r²SCAN": {"on_each_member's_sign": {"agree": 3, "disagree": 0}, "on_each_pair's_order": {"agree": 3, "disagree": 0}, "mean_difference": -0.397, "mean_absolute_difference_as_percent_of_the_mean_size": 9.4, "mean_absolute_difference_in_changes_between_members_as_percent_of_their_mean_size": 19.4}}}, {"quantity": "ions' part of the static permittivity", "methods_and_checks": [{"for": ["In:Zn = 2:1, in cells of 168 atoms, cooled at 30 K/ps", "In:Ga = 2:1, in cells of 180 atoms, cooled at 10 K/ps"], "about": "Plane-wave PAW calculations in the DFT code, on periodic amorphous cells of about 72 metal atoms, which a learned potential quenched and r²SCAN relaxed. The other methods are single points there, and the nuclei are at rest. Each value is from six to eight cells, which the methods share, so they can agree on a difference that is only the cells' scatter. Cells that began to crystallise were dropped, and r²SCAN aged the rest by keeping the lower forms that passing defects set off. Real films are sputtered or grown, and not quenched. The ions' part is harmonic and at fixed strain, and one soft mode can raise it greatly, so a film's is its cells' median."}, {"for": ["In:Al = 2:1, in cells of 150 atoms, cooled at 30 K/ps"], "about": "Plane-wave PAW calculations in the DFT code, on periodic amorphous cells of 52 to 72 metal atoms, which a learned potential quenched and r²SCAN relaxed. The other methods are single points there, and the nuclei are at rest. Each value is from six cells, which the methods share, so they can agree on a difference that is only the cells' scatter. Cells that began to crystallise, or that formed an O–O or metal–metal bond, were dropped, and r²SCAN aged the rest by keeping the lower forms that passing defects set off. Real films are sputtered or grown, and not quenched. The ions' part is harmonic and at fixed strain, and one soft mode can raise it greatly, so a film's is its cells' median."}], "members": [{"member": "In:Zn = 2:1, in cells of 168 atoms, cooled at 30 K/ps", "note": "r²SCAN's standard error over 8 cells is 0.2.", "r²SCAN": 10.2}, {"member": "In:Al = 2:1, in cells of 150 atoms, cooled at 30 K/ps", "note": "r²SCAN's standard error over 6 cells is 0.6.", "r²SCAN": 10.2}, {"member": "In:Ga = 2:1, in cells of 180 atoms, cooled at 10 K/ps", "note": "r²SCAN's standard error over 8 cells is 0.3.", "r²SCAN": 11.0}]}, {"quantity": "density, in g/cm³", "methods_and_checks": [{"for": ["In:Zn = 2:1, in cells of 168 atoms, cooled at 30 K/ps", "In:Ga = 2:1, in cells of 180 atoms, cooled at 10 K/ps"], "about": "Plane-wave PAW calculations in the DFT code, on periodic amorphous cells of about 72 metal atoms, which a learned potential quenched and r²SCAN relaxed. The other methods are single points there, and the nuclei are at rest. Each value is from six to eight cells, which the methods share, so they can agree on a difference that is only the cells' scatter. Cells that began to crystallise were dropped, and r²SCAN aged the rest by keeping the lower forms that passing defects set off. Real films are sputtered or grown, and not quenched."}, {"for": ["In:Al = 2:1, in cells of 150 atoms, cooled at 30 K/ps"], "about": "Plane-wave PAW calculations in the DFT code, on periodic amorphous cells of 52 to 72 metal atoms, which a learned potential quenched and r²SCAN relaxed. The other methods are single points there, and the nuclei are at rest. Each value is from six cells, which the methods share, so they can agree on a difference that is only the cells' scatter. Cells that began to crystallise, or that formed an O–O or metal–metal bond, were dropped, and r²SCAN aged the rest by keeping the lower forms that passing defects set off. Real films are sputtered or grown, and not quenched. Measured amorphous oxides with Sn, Si or Mg were compared with the nearest of our films, or with a mean of two. Films with W, Al, Hf or any other added cation weren't checked, nor were any masses, edges or permittivities. Four densities, of In–Si and In–Sn oxides, were 7.2% off in r²SCAN (root mean square), and their changes by 60% of the measured ones, which misses our bars of 5 and 50%. In–Si's three were 5 to 9% too high and In–Sn's 4% too low, but they were measured in different ways. With no bar set, ours were 16 and 21% denser than an ALD Sn–Zn oxide and SnO₂ from solution."}], "members": [{"member": "In:Zn = 2:1, in cells of 168 atoms, cooled at 30 K/ps", "note": "r²SCAN's standard error over 8 cells is 0.02. Its cells' Bragg strength, a measure of order that is about 1 in a crystal, and lower in a glass's larger cells, is 0.21.", "r²SCAN": 6.48}, {"member": "In:Al = 2:1, in cells of 150 atoms, cooled at 30 K/ps", "note": "r²SCAN's standard error over 6 cells is 0.03. Its cells' Bragg strength, a measure of order that is about 1 in a crystal, and lower in a glass's larger cells, is 0.18.", "r²SCAN": 5.73}, {"member": "In:Ga = 2:1, in cells of 180 atoms, cooled at 10 K/ps", "note": "r²SCAN's standard error over 8 cells is 0.03. Its cells' Bragg strength, a measure of order that is about 1 in a crystal, and lower in a glass's larger cells, is 0.21.", "r²SCAN": 6.44}]}, {"quantity": "mean In–O bond, in Å", "methods_and_checks": [{"for": ["In:Zn = 2:1, in cells of 168 atoms, cooled at 30 K/ps", "In:Ga = 2:1, in cells of 180 atoms, cooled at 10 K/ps"], "about": "Plane-wave PAW calculations in the DFT code, on periodic amorphous cells of about 72 metal atoms, which a learned potential quenched and r²SCAN relaxed. The other methods are single points there, and the nuclei are at rest. Each value is from six to eight cells, which the methods share, so they can agree on a difference that is only the cells' scatter. Cells that began to crystallise were dropped, and r²SCAN aged the rest by keeping the lower forms that passing defects set off. Real films are sputtered or grown, and not quenched. A metal atom is bonded to each O within 2.65 Å for In, 2.4 for Ga and 2.5 for Zn."}, {"for": ["In:Al = 2:1, in cells of 150 atoms, cooled at 30 K/ps"], "about": "Plane-wave PAW calculations in the DFT code, on periodic amorphous cells of 52 to 72 metal atoms, which a learned potential quenched and r²SCAN relaxed. The other methods are single points there, and the nuclei are at rest. Each value is from six cells, which the methods share, so they can agree on a difference that is only the cells' scatter. Cells that began to crystallise, or that formed an O–O or metal–metal bond, were dropped, and r²SCAN aged the rest by keeping the lower forms that passing defects set off. Real films are sputtered or grown, and not quenched. A metal atom is bonded to each O within 2.65 Å for In, 2.4 Å for Ga, 2.35 Å for Al, 2.7 Å for Sc, 2.95 Å for Y, 3.2 Å for La, 2.15 Å for Si, 2.35 Å for Ge, 2.6 Å for Sn, 2.55 Å for Ti, 2.8 Å for Zr, 2.75 Å for Hf, 2.55 Å for Sb, 2.65 Å for Nb, 2.6 Å for Ta, 2.55 Å for W, 2.65 Å for Mg and 2.5 Å for Zn."}], "members": [{"member": "In:Zn = 2:1, in cells of 168 atoms, cooled at 30 K/ps", "note": "r²SCAN's standard error over 8 cells is 0.001.", "r²SCAN": 2.179}, {"member": "In:Al = 2:1, in cells of 150 atoms, cooled at 30 K/ps", "note": "r²SCAN's standard error over 6 cells is 0.003.", "r²SCAN": 2.185}, {"member": "In:Ga = 2:1, in cells of 180 atoms, cooled at 10 K/ps", "note": "r²SCAN's standard error over 8 cells is 0.002.", "r²SCAN": 2.19}]}, {"quantity": "mean number of bonds of In", "methods_and_checks": [{"for": ["In:Zn = 2:1, in cells of 168 atoms, cooled at 30 K/ps", "In:Ga = 2:1, in cells of 180 atoms, cooled at 10 K/ps"], "about": "Plane-wave PAW calculations in the DFT code, on periodic amorphous cells of about 72 metal atoms, which a learned potential quenched and r²SCAN relaxed. The other methods are single points there, and the nuclei are at rest. Each value is from six to eight cells, which the methods share, so they can agree on a difference that is only the cells' scatter. Cells that began to crystallise were dropped, and r²SCAN aged the rest by keeping the lower forms that passing defects set off. Real films are sputtered or grown, and not quenched. A metal atom is bonded to each O within 2.65 Å for In, 2.4 for Ga and 2.5 for Zn."}, {"for": ["In:Al = 2:1, in cells of 150 atoms, cooled at 30 K/ps"], "about": "Plane-wave PAW calculations in the DFT code, on periodic amorphous cells of 52 to 72 metal atoms, which a learned potential quenched and r²SCAN relaxed. The other methods are single points there, and the nuclei are at rest. Each value is from six cells, which the methods share, so they can agree on a difference that is only the cells' scatter. Cells that began to crystallise, or that formed an O–O or metal–metal bond, were dropped, and r²SCAN aged the rest by keeping the lower forms that passing defects set off. Real films are sputtered or grown, and not quenched. A metal atom is bonded to each O within 2.65 Å for In, 2.4 Å for Ga, 2.35 Å for Al, 2.7 Å for Sc, 2.95 Å for Y, 3.2 Å for La, 2.15 Å for Si, 2.35 Å for Ge, 2.6 Å for Sn, 2.55 Å for Ti, 2.8 Å for Zr, 2.75 Å for Hf, 2.55 Å for Sb, 2.65 Å for Nb, 2.6 Å for Ta, 2.55 Å for W, 2.65 Å for Mg and 2.5 Å for Zn."}], "members": [{"member": "In:Zn = 2:1, in cells of 168 atoms, cooled at 30 K/ps", "note": "r²SCAN's standard error over 8 cells is 0.02.", "r²SCAN": 5.47}, {"member": "In:Al = 2:1, in cells of 150 atoms, cooled at 30 K/ps", "note": "r²SCAN's standard error over 6 cells is 0.04.", "r²SCAN": 5.49}, {"member": "In:Ga = 2:1, in cells of 180 atoms, cooled at 10 K/ps", "note": "r²SCAN's standard error over 8 cells is 0.03.", "r²SCAN": 5.67}]}, {"quantity": "mean number of bonds of O", "methods_and_checks": [{"for": ["In:Zn = 2:1, in cells of 168 atoms, cooled at 30 K/ps", "In:Ga = 2:1, in cells of 180 atoms, cooled at 10 K/ps"], "about": "Plane-wave PAW calculations in the DFT code, on periodic amorphous cells of about 72 metal atoms, which a learned potential quenched and r²SCAN relaxed. The other methods are single points there, and the nuclei are at rest. Each value is from six to eight cells, which the methods share, so they can agree on a difference that is only the cells' scatter. Cells that began to crystallise were dropped, and r²SCAN aged the rest by keeping the lower forms that passing defects set off. Real films are sputtered or grown, and not quenched. A metal atom is bonded to each O within 2.65 Å for In, 2.4 for Ga and 2.5 for Zn."}, {"for": ["In:Al = 2:1, in cells of 150 atoms, cooled at 30 K/ps"], "about": "Plane-wave PAW calculations in the DFT code, on periodic amorphous cells of 52 to 72 metal atoms, which a learned potential quenched and r²SCAN relaxed. The other methods are single points there, and the nuclei are at rest. Each value is from six cells, which the methods share, so they can agree on a difference that is only the cells' scatter. Cells that began to crystallise, or that formed an O–O or metal–metal bond, were dropped, and r²SCAN aged the rest by keeping the lower forms that passing defects set off. Real films are sputtered or grown, and not quenched. A metal atom is bonded to each O within 2.65 Å for In, 2.4 Å for Ga, 2.35 Å for Al, 2.7 Å for Sc, 2.95 Å for Y, 3.2 Å for La, 2.15 Å for Si, 2.35 Å for Ge, 2.6 Å for Sn, 2.55 Å for Ti, 2.8 Å for Zr, 2.75 Å for Hf, 2.55 Å for Sb, 2.65 Å for Nb, 2.6 Å for Ta, 2.55 Å for W, 2.65 Å for Mg and 2.5 Å for Zn."}], "members": [{"member": "In:Zn = 2:1, in cells of 168 atoms, cooled at 30 K/ps", "note": "r²SCAN's standard error over 8 cells is 0.008.", "r²SCAN": 3.79}, {"member": "In:Al = 2:1, in cells of 150 atoms, cooled at 30 K/ps", "note": "r²SCAN's standard error over 6 cells is 0.01.", "r²SCAN": 3.42}, {"member": "In:Ga = 2:1, in cells of 180 atoms, cooled at 10 K/ps", "note": "r²SCAN's standard error over 8 cells is 0.02.", "r²SCAN": 3.54}]}]}